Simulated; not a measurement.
{"formula": "LaInO3", "space_group": "Pnma", "property": "the gap, split-off energies, and Rashba and valley splittings of an insulator", "method": {"name": "a study of the band edges with spin–orbit coupling, starting from the crystal as relaxed in r²SCAN", "program": "dft", "settings": {"functional": "r2SCAN"}, "run_in": "r²SCAN with spin–orbit coupling", "as_run": ["The DFT code calculated the crystal again in r²SCAN with spin–orbit coupling, self-consistently and with no atom moved."], "in_general": "The DFT code finds the band edges self-consistently with spin–orbit coupling, on the ground state's structure. A Rashba or other linear coefficient is half the slope at which the spins' branches part, from where time reversal joins them. In r²SCAN, split-off energies lie typically 5% under the measurements in Carrier and Wei (arXiv:cond-mat/0403409). One giant Rashba splitting matches Sakano's photoemission (arXiv:1205.3005). The gaps are too narrow. The DFT code gives the levels and spins. Our own scripts take their differences and slopes, and take the crystal field out of a split-off energy by Hopfield's model."}, "notes": ["The DFT code calculated the crystal again in r²SCAN with spin–orbit coupling, self-consistently and with no atom moved.", "The crystal has an inversion, which with time reversal keeps every level twofold, so no band's spins are split."], "values": {"band_gap_with_spin–orbit_coupling_in_r²SCAN_in_eV": 3.5, "split-off_energy_of_the_valence_edge_in_r²SCAN_in_eV": null, "spin_splitting_at_the_valence_edge_in_r²SCAN_in_meV": 0, "linear_coefficient_of_the_valence_edge's_spin_splitting_in_r²SCAN_in_eV_Å": 0, "share_of_Rashba's_pattern_in_the_valence_edge's_spins_in_r²SCAN_in_%": 0, "share_of_the_valence_edge's_spins_on_one_axis_in_r²SCAN_in_%": null, "overall_share_of_the_valence_edge's_spins_on_one_axis_in_r²SCAN_in_%": null, "split-off_energy_of_the_conduction_edge_in_r²SCAN_in_eV": null, "spin_splitting_at_the_conduction_edge_in_r²SCAN_in_meV": 0, "linear_coefficient_of_the_conduction_edge's_spin_splitting_in_r²SCAN_in_eV_Å": 0, "share_of_Rashba's_pattern_in_the_conduction_edge's_spins_in_r²SCAN_in_%": 0, "share_of_the_conduction_edge's_spins_on_one_axis_in_r²SCAN_in_%": null, "overall_share_of_the_conduction_edge's_spins_on_one_axis_in_r²SCAN_in_%": null, "valley_splitting_of_the_valence_edge_in_r²SCAN_in_meV": 0}, "structure": {"cell": {"a": 5.95, "b": 8.251, "c": 5.735}, "sites": [["La", "4c", 0.0533, 0.25, 0.4845], ["In", "4a", 0, 0, 0], ["O", "4c", 0.4552, 0.25, 0.6129], ["O", "8d", 0.1983, 0.5597, 0.696]], "relaxed_in": "r²SCAN", "starting_structure": "a measured one from the Crystallography Open Database"}, "notes_on_the_results": {"notes": ["Band gap with the coupling: 3.50 eV, direct, at Γ, against 3.50 eV without it.", "Without the coupling, neither edge is a threefold level that lies clear of the other bands, so no split-off energy is given."]}, "run_times": {"this_calculation": ["r²SCAN+SOC single point with band energies (20 atoms, 36 k-points, with a search for the band edges over many further k-points): 22 s on 16 vCPUs (AMD EPYC)."]}}